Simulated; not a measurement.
{"formula": "Sc6C3Se2", "space_group": "C2/m", "property": "magnetic moments under pressure", "method": {"name": "r²SCAN, from cells of slightly less and more volume with the shape and atoms relaxed, at 0 K", "program": "dft", "known_error": "In our tests of r²SCAN on three strongly magnetic metals, the net moment's fall with pressure was within 12% of the measured one in two of them, but three times too small in YFe₂, and in 29 crystals whose d ln m/d ln V was 1 or more, another meta-GGA found no magnetic order in half, and typically differed by a factor of two in the rest."}, "caution": "The crystal's structure or ground state is in some doubt; see the notes after the results.", "values": {"log_moment_slope_with_log_volume": 1.69, "hydrostatic_bulk_modulus_GPa": 101}, "structure": {"cell": {"a": 5.957, "b": 10.315, "c": 6.492, "beta": 107.88}, "sites": [["Sc", "4i", 0.2653, 0, 0.8104], ["Sc", "8j", 0.2291, 0.1691, 0.1946], ["C", "2a", 0, 0, 0], ["C", "4g", 0, 0.3321, 0], ["Se", "4h", 0, 0.1659, 0.5]], "relaxed_in": "r²SCAN", "starting_structure": "a calculated one from the Alexandria database"}, "ground_state": {"method": "r²SCAN", "program": "dft", "energy_above_hull_meV_per_atom": 0, "magnetic_order": "ferromagnetic", "kind_of_order_is_decided_in_this_method": false}, "notes_on_the_results": {"notes": ["With 2% less and more volume (steps of 0.02 in ln V), and the shape and atoms relaxed, in the same magnetic order, the pressure changes by +2.11 and −1.94 GPa, which is a bulk modulus of 101 GPa. Each 1% of volume changes a by 0.30%, b by 0.30% and c by 0.40%, and the angles too.", "The integral of the spin density's size, which is 0.09 μB per atom, changes by −3.58% when squeezed and by +3.17% when stretched, so d ln m/d ln V is 1.69. The net moment changes by −0.030 and +0.026 μB per formula unit.", "The remaining notes are on the crystal's structure and ground state.", "The magnetic order is undecided, since a rougher run with opposed spins, which are slight within the atomic spheres, ended near or below parallel spins and wasn't followed up. DFT often gives a metal weak moments that the real one lacks, so this one's may not be real."]}, "run_times": {"this_property": ["r²SCAN relaxation in a fixed cell, 7 runs (11 atoms, 480 k-points, spin-polarised): from 39 s (3 steps) to 71 s (4 steps) on 16 vCPUs (AMD EPYC), summing to 6.4 min."]}}